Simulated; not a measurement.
{"formula": "LiMnAsO4", "space_group": "Pnma", "property": "phonon spectrum", "method": {"name": "harmonic phonons by finite displacements in r²SCAN+U", "program": "The DFT code for the forces and phonopy 4.13 for the interpolation, with our own scripts for the force constants and sums", "known_error": "In our tests of r²SCAN on magnetic insulators, mostly with a U, the highest optical frequency at Γ, without any longitudinal shift, was typically 1% from the measured one and at worst 35% (17 crystals), and the entropy, which lacks the spins' part, up to 22% too low (4)."}, "notes": ["The force constants are from frozen waves at 8 distinct wavevectors, on a superlattice that is at least 9 Å across.", "The LO–TO splitting is from Born charges and ε∞ found by perturbation theory with PBEsol+U, on the crystal as relaxed in PBEsol+U, with a U of 3.9 eV on Mn, so the longitudinal modes and the highest frequency are less sure than the rest.", "The optical frequencies at Γ are without the shift of the longitudinal modes.", "On a superlattice under 10 Å across the displacements may be off by 5% or more, since it has few of the long waves on which they rest.", "The sums over the modes are given whether or not the crystal survives to each temperature, and leave out anharmonicity, thermal expansion and the spins' part.", "An instability between the calculated wavevectors could be missed, as could a weak one to a uniform strain.", "The Debye temperature is that of a Debye spectrum with the same mean frequency, and can lie far from the usual one, which rests on the sound waves.", "The dispersion's lines are in the reciprocal axes of the conventional cell, and run from Γ up to the wave that doubles the primitive cell. A point with * is interpolated, which is least sure for the lowest branches, and can make a real mode imaginary. At ζ = 0 the longitudinal modes have their shift for that direction. On a superlattice under 10 Å across, a low mode with * can be off by half or more, as one was in our test of HfVGe.", "Wavevectors q are in the reciprocal axes of the conventional cell.", "The remaining notes are on the crystal's structure and ground state.", "In our tests on oxides of divalent Mn or Ni, the gap in r²SCAN with a U was mostly too narrow, by up to 1.8 eV.", "r²SCAN+U can choose the wrong magnetic order, or give one to a crystal that really has none."], "values": {"has_imaginary_modes": false, "highest_frequency_cm-1": 895, "optical_frequencies_at_gamma_cm-1": [63, 84, 90, 108, 113, 116, 122, 125, 128, 134, 135, 148, 152, 160, 164, 173, 175, 179, 187, 193, 194, 195, 196, 198, 201, 208, 220, 221, 221, 241, 244, 253, 253, 254, 263, 266, 284, 309, 311, 325, 326, 330, 335, 341, 350, 355, 357, 366, 369, 375, 390, 397, 405, 409, 413, 420, 431, 431, 438, 448, 453, 468, 493, 498, 505, 758, 760, 778, 780, 787, 794, 803, 805, 808, 810, 811, 834, 836, 847, 849, 882], "highest_longitudinal_frequency_at_gamma_cm-1": 895, "frequencies_at_zone_boundary_cm-1": {"q = (1/2, 0, 0)": [43, 43, 48, 48, 85, 85, 102, 102, 118, 118, 124, 124, 144, 144, 146, 146, 165, 165, 175, 175, 180, 180, 184, 184, 201, 201, 209, 209, 215, 215, 220, 220, 251, 251, 259, 259, 261, 261, 282, 282, 310, 310, 328, 328, 333, 333, 347, 347, 354, 354, 374, 374, 394, 394, 410, 410, 410, 410, 432, 432, 435, 435, 450, 450, 479, 479, 512, 512, 759, 759, 779, 779, 790, 790, 805, 805, 809, 809, 835, 835, 847, 847, 883, 883], "q = (0, 0, 1/2)": [76, 76, 95, 95, 96, 96, 110, 110, 114, 114, 134, 134, 150, 150, 158, 158, 162, 162, 166, 166, 183, 183, 184, 184, 186, 186, 201, 201, 208, 208, 223, 223, 223, 223, 253, 253, 253, 253, 277, 277, 285, 285, 308, 308, 332, 332, 347, 347, 361, 361, 371, 371, 379, 379, 394, 394, 396, 396, 441, 441, 454, 454, 471, 471, 481, 481, 520, 520, 766, 766, 770, 770, 795, 795, 807, 807, 814, 814, 821, 821, 859, 859, 880, 880], "q = (0, 1/2, 0)": [76, 76, 80, 80, 98, 98, 98, 98, 132, 132, 133, 133, 146, 146, 148, 148, 151, 151, 181, 181, 184, 184, 193, 193, 199, 199, 206, 206, 216, 216, 234, 234, 244, 244, 246, 246, 276, 276, 282, 282, 294, 294, 304, 304, 345, 345, 347, 347, 368, 368, 368, 368, 386, 386, 398, 398, 404, 404, 434, 434, 446, 446, 459, 459, 490, 490, 491, 491, 771, 771, 783, 783, 806, 806, 807, 807, 825, 825, 826, 826, 845, 845, 855, 855], "q = (1/2, 0, 1/2)": [78, 78, 93, 93, 96, 96, 107, 107, 110, 110, 146, 146, 155, 155, 160, 160, 164, 164, 166, 166, 174, 174, 182, 182, 185, 185, 196, 196, 215, 215, 217, 217, 223, 223, 255, 255, 266, 266, 269, 269, 284, 284, 306, 306, 333, 333, 347, 347, 358, 358, 377, 377, 379, 379, 394, 394, 396, 396, 440, 440, 454, 454, 474, 474, 477, 477, 520, 520, 766, 766, 770, 770, 802, 802, 804, 804, 814, 814, 815, 815, 859, 859, 880, 880], "q = (1/2, 1/2, 0)": [80, 80, 80, 80, 96, 96, 96, 96, 134, 134, 134, 134, 143, 143, 143, 143, 172, 172, 172, 172, 188, 188, 188, 188, 199, 199, 199, 199, 227, 227, 227, 227, 244, 244, 244, 244, 282, 282, 282, 282, 298, 298, 298, 298, 345, 345, 345, 345, 368, 368, 368, 368, 396, 396, 396, 396, 414, 414, 414, 414, 453, 453, 453, 453, 491, 491, 491, 491, 776, 776, 776, 776, 806, 806, 806, 806, 826, 826, 826, 826, 851, 851, 851, 851], "q = (1/2, 1/2, 1/2)": [100, 100, 100, 100, 125, 125, 125, 125, 133, 133, 133, 133, 140, 140, 140, 140, 173, 173, 173, 173, 188, 188, 188, 188, 197, 197, 197, 197, 216, 216, 216, 216, 253, 253, 253, 253, 264, 264, 264, 264, 269, 269, 269, 269, 342, 342, 342, 342, 367, 367, 367, 367, 386, 386, 386, 386, 424, 424, 424, 424, 461, 461, 461, 461, 492, 492, 492, 492, 785, 785, 785, 785, 800, 800, 800, 800, 814, 814, 814, 814, 866, 866, 866, 866], "q = (0, 1/2, 1/2)": [100, 100, 110, 110, 112, 112, 129, 129, 132, 132, 134, 134, 138, 138, 149, 149, 159, 159, 176, 176, 182, 182, 188, 188, 196, 196, 204, 204, 216, 216, 217, 217, 249, 249, 254, 254, 256, 256, 264, 264, 266, 266, 283, 283, 341, 341, 342, 342, 366, 366, 369, 369, 380, 380, 390, 390, 417, 417, 430, 430, 461, 461, 462, 462, 486, 486, 497, 497, 784, 784, 785, 785, 792, 792, 806, 806, 813, 813, 819, 819, 862, 862, 870, 870]}, "dispersion_cm-1": {"(ζ, 0, 0)": {"ζ = 0": [0, 0, 0, 63, 84, 90, 108, 113, 116, 122, 125, 128, 134, 135, 148, 152, 162, 164, 173, 175, 179, 193, 194, 195, 196, 198, 201, 208, 211, 220, 221, 221, 241, 253, 253, 254, 263, 265, 266, 298, 309, 311, 325, 330, 334, 335, 341, 350, 355, 357, 369, 375, 390, 396, 405, 409, 413, 420, 422, 431, 431, 438, 453, 454, 468, 493, 498, 518, 758, 760, 778, 780, 787, 794, 805, 805, 808, 810, 834, 836, 847, 847, 879, 882], "ζ = 1/4*": [23, 25, 42, 57, 73, 94, 109, 113, 116, 120, 123, 126, 126, 140, 148, 159, 163, 166, 175, 176, 177, 179, 188, 190, 199, 202, 207, 209, 210, 218, 220, 222, 244, 252, 256, 262, 263, 264, 266, 294, 309, 311, 326, 329, 333, 334, 342, 352, 353, 355, 371, 375, 391, 396, 406, 409, 412, 415, 429, 432, 432, 437, 451, 452, 472, 487, 505, 517, 758, 759, 778, 780, 788, 793, 805, 805, 808, 809, 834, 835, 846, 847, 880, 883], "ζ = 1/2": [43, 43, 48, 48, 85, 85, 102, 102, 118, 118, 124, 124, 144, 144, 146, 146, 165, 165, 175, 175, 180, 180, 184, 184, 201, 201, 209, 209, 215, 215, 220, 220, 251, 251, 259, 259, 261, 261, 282, 282, 310, 310, 328, 328, 333, 333, 347, 347, 354, 354, 374, 374, 394, 394, 410, 410, 410, 410, 432, 432, 435, 435, 450, 450, 479, 479, 512, 512, 759, 759, 779, 779, 790, 790, 805, 805, 809, 809, 835, 835, 847, 847, 883, 883]}, "(0, ζ, 0)": {"ζ = 0": [0, 0, 0, 63, 84, 90, 108, 113, 116, 122, 125, 128, 134, 135, 148, 152, 160, 164, 175, 179, 186, 187, 194, 195, 196, 198, 201, 204, 208, 220, 221, 221, 241, 244, 253, 253, 254, 263, 266, 284, 309, 313, 325, 330, 335, 341, 350, 355, 357, 359, 366, 369, 390, 397, 400, 405, 413, 420, 431, 431, 438, 448, 453, 455, 468, 493, 498, 505, 760, 778, 780, 787, 794, 803, 805, 808, 810, 811, 834, 836, 838, 847, 849, 882], "ζ = 1/4*": [36, 42, 78, 83, 88, 103, 105, 111, 113, 115, 123, 126, 134, 148, 149, 157, 161, 163, 175, 179, 185, 185, 190, 191, 195, 201, 204, 205, 219, 219, 226, 227, 241, 245, 250, 253, 258, 263, 270, 285, 307, 307, 310, 324, 339, 346, 347, 348, 364, 364, 367, 369, 388, 392, 395, 403, 409, 414, 423, 442, 444, 449, 450, 456, 478, 492, 494, 501, 764, 776, 781, 786, 802, 805, 806, 808, 812, 815, 832, 832, 841, 847, 847, 872], "ζ = 1/2": [76, 76, 80, 80, 98, 98, 98, 98, 132, 132, 133, 133, 146, 146, 148, 148, 151, 151, 181, 181, 184, 184, 193, 193, 199, 199, 206, 206, 216, 216, 234, 234, 244, 244, 246, 246, 276, 276, 282, 282, 294, 294, 304, 304, 345, 345, 347, 347, 368, 368, 368, 368, 386, 386, 398, 398, 404, 404, 434, 434, 446, 446, 459, 459, 490, 490, 491, 491, 771, 771, 783, 783, 806, 806, 807, 807, 825, 825, 826, 826, 845, 845, 855, 855]}, "(0, 0, ζ)": {"ζ = 0": [0, 0, 0, 63, 84, 90, 108, 113, 116, 122, 125, 128, 134, 135, 148, 153, 160, 164, 173, 175, 179, 187, 193, 194, 195, 196, 201, 202, 208, 220, 221, 223, 241, 244, 253, 254, 263, 266, 266, 284, 309, 311, 325, 325, 330, 341, 350, 355, 357, 366, 369, 374, 375, 395, 397, 409, 413, 417, 420, 431, 438, 448, 453, 468, 483, 493, 505, 523, 758, 760, 778, 780, 787, 794, 803, 805, 808, 810, 811, 836, 847, 849, 873, 895], "ζ = 1/4*": [46, 54, 72, 91, 93, 97, 107, 109, 119, 121, 123, 127, 140, 149, 150, 157, 157, 166, 166, 176, 182, 186, 187, 188, 190, 192, 195, 204, 209, 212, 224, 224, 226, 243, 251, 255, 257, 258, 261, 286, 296, 297, 312, 330, 330, 344, 349, 350, 362, 363, 369, 370, 378, 379, 382, 398, 402, 411, 432, 444, 445, 449, 468, 469, 481, 493, 504, 525, 760, 763, 774, 777, 789, 798, 801, 806, 811, 812, 815, 837, 850, 861, 863, 890], "ζ = 1/2": [76, 76, 95, 95, 96, 96, 110, 110, 114, 114, 134, 134, 150, 150, 158, 158, 162, 162, 166, 166, 183, 183, 184, 184, 186, 186, 201, 201, 208, 208, 223, 223, 223, 223, 253, 253, 253, 253, 277, 277, 285, 285, 308, 308, 332, 332, 347, 347, 361, 361, 371, 371, 379, 379, 394, 394, 396, 396, 441, 441, 454, 454, 471, 471, 481, 481, 520, 520, 766, 766, 770, 770, 795, 795, 807, 807, 814, 814, 821, 821, 859, 859, 880, 880]}}, "density_of_states": {"bin_width_cm-1": 50, "percent_of_modes": [0, 5, 12, 14, 10, 9, 6, 10, 6, 7, 2, 0, 0, 0, 0, 6, 9, 4]}, "mean_frequency_cm-1": 370, "mean_frequency_by_element_cm-1": {"Li": 292, "Mn": 189, "As": 326, "O": 446}, "debye_temperature_of_the_mean_frequency_K": 710, "widest_gap_cm-1": 233, "branch_groups": [{"branches": 68, "range_cm-1": [0, 525], "kinetic_energy_percent": {"O": 51, "Mn": 18, "Li": 18, "As": 14}}, {"branches": 16, "range_cm-1": [758, 895], "kinetic_energy_percent": {"O": 84, "As": 15}}], "zero_point_energy_meV_per_atom": 68.8, "vibrational_free_energy_meV_per_atom": {"50 K": 69, "100 K": 67, "200 K": 58, "298 K": 41, "600 K": -46, "1000 K": -216}, "vibrational_entropy_J_per_K_mol_atoms": {"50 K": 1.1, "100 K": 4.8, "200 K": 13.0, "298 K": 19.8, "600 K": 34.6, "1000 K": 46.6}, "isochoric_heat_capacity_J_per_K_mol_atoms": {"50 K": 2.8, "100 K": 8.3, "200 K": 15.2, "298 K": 18.8, "600 K": 22.9, "1000 K": 24.1}, "isochoric_specific_heat_at_298_K_J_per_g_K": 0.656, "mean_on_site_force_constant_N_per_m": {"Li": 40, "Mn": 138, "As": 793, "O": 248}, "rms_displacement_along_one_axis_at_298_K_Å": {"Li": 0.15, "Mn": 0.085, "As": 0.074, "O": 0.098}, "rms_displacement_along_one_axis_at_0_K_Å": {"Li": 0.099, "Mn": 0.044, "As": 0.036, "O": 0.06}, "rms_displacement_by_axis_at_298_K_Å": {"Li": {"a": 0.177, "b": 0.141, "c": 0.128}, "Mn": {"a": 0.081, "b": 0.084, "c": 0.089}, "As": {"a": 0.076, "b": 0.077, "c": 0.068}, "O": {"a": 0.103, "b": 0.102, "c": 0.088}}}, "structure": {"cell": {"a": 10.734, "b": 6.164, "c": 4.916}, "sites": [["Li", "4a", 0, 0, 0], ["Mn", "4c", 0.2229, 0.25, 0.484], ["As", "4c", 0.41, 0.25, 0.9249], ["O", "4c", 0.0538, 0.25, 0.7169], ["O", "4c", 0.407, 0.25, 0.2657], ["O", "8d", 0.1639, 0.5358, 0.2753]], "relaxed_in": "r²SCAN+U (U = 1.7 eV on Mn)", "starting_structure": "a calculated one from the Materials Project"}, "ground_state": {"method": "r²SCAN+U", "program": "dft", "energy_above_hull_meV_per_atom": 0, "magnetic_order": "antiferromagnetic"}, "notes_on_the_results": {"notes": ["The zone's boundary is listed only where a wave doubles the cell. The softest mode there has 39% of its kinetic energy on As, 31% on O and 25% on Mn, and moves the atoms mostly along b. Li moves furthest.", "The forces are those of its calculated antiferromagnetic order at 0 K."]}, "run_times": {"this_property": ["r²SCAN+U single point, 115 runs (spin-polarised): from 21 s (28 atoms, 64 k-points) to 2.1 min (56 atoms, 32 k-points) on 16 vCPUs (AMD EPYC), summing to 1.7 h.", "PBEsol+U single point (28 atoms, 36 k-points, spin-polarised): 35 s on 4 vCPUs (AMD EPYC).", "PBEsol+U single point (28 atoms, 120 k-points, spin-polarised): 24 s on 16 vCPUs (AMD EPYC).", "PBEsol+U relaxation (28 atoms, 36 k-points, spin-polarised, 6 steps): 20 s on 16 vCPUs (AMD EPYC).", "PBEsol+U single point with band energies, 2 runs (28 atoms, 120 k-points, spin-polarised): 21 s (bands at 8 k-points) and 44 s (bands at 68 k-points) on 16 vCPUs (AMD EPYC).", "PBEsol+U DFPT permittivity and Born charges with their ground state (28 atoms, 48 k-points, further k-points of its own for the field's response, spin-polarised): 67 s on 16 vCPUs (AMD EPYC).", "phonopy, phonon spectrum and thermal properties from given force constants (28 atoms): 6 s on 4 vCPUs (AMD EPYC).", "phonopy, phonon density of states from given force constants (28 atoms): 3 s on 4 vCPUs (AMD EPYC).", "phonopy, phonon dispersion from given force constants (28 atoms): 2 s on 4 vCPUs (AMD EPYC).", "Together these used 27 vCPU-hours."]}}